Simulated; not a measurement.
{"formula": "ErPdBi", "space_group": "F-43m", "property": "the elastic constants, and the bulk, shear and Young's moduli", "method": {"name": "small strains, starting from the crystal as relaxed in BLYP", "program": "our DFT code", "run_in": "BLYP", "as_run": ["Our DFT code strained the relaxed crystal, in BLYP."], "in_general": "The cell is strained slightly along each independent direction, its atoms are relaxed, and the elastic constants are read from the stresses, in the ground state's own method and magnetic order. The moduli are Hill's means for a dense polycrystal at 0 K. They say how a perfect crystal gives at first, and nothing of when it yields or breaks. Our DFT code, VASP or ABINIT gives the forces and stresses, and our own scripts fit the constants to them. Outside our DFT code they also relax the atoms, and they correct VASP's stress for its cutoff.", "caveats": ["Our PAW files hold the 4f electrons of Er in the core, as those of a trivalent ion, so its 4f moments and levels are left out unless a method treats that shell by name."]}, "notes": ["Our DFT code strained the relaxed crystal, in BLYP."], "values": {"bulk_modulus_in_GPa": 71, "shear_modulus_in_GPa": 31, "Young's_modulus_in_GPa": 81}, "structure": {"cell": {"a": 6.812}, "sites": [["Er", "4a", 0, 0, 0], ["Pd", "4c", 0.25, 0.25, 0.25], ["Bi", "4b", 0.5, 0.5, 0.5]], "relaxed_in": "BLYP", "starting_structure": "a calculated one from the Materials Project"}, "notes_on_the_results": {"notes": ["Elastic constants in GPa (atoms relaxed under strains of about 2%): C₁₁ = 107, C₁₂ = 52.7, C₄₄ = 33.7.", "A polycrystal, by Hill's mean: bulk modulus 70.7 GPa, shear modulus 30.8 GPa, Young's modulus 80.6 GPa, Poisson's ratio 0.31."]}, "run_times": {"this_calculation": ["Our DFT code, BLYP relaxation in a fixed cell for the elastic constants, 2 runs (3 atoms, 15×15×15 k-mesh, 4 steps): 16 to 35 s each on 16 vCPUs."]}}